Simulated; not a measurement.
{"formula": "Ag3Ga3Sn", "space_group": "P6_3/mmc", "property": "relaxed structure and formation energy", "method": {"name": "r²SCAN", "program": "dft", "known_error": "On alloys and other crystals with few anions or none in our tests, it missed measured formation enthalpies by 0.05 eV per atom and volumes by 1.5% on average. Its competing phases and elements may have used any of our builds. Put on one zero, their energies agreed within 0.13 meV per atom in nine of ten, but about one magnetic run in fifty ended in another state."}, "notes": ["A learned potential took the relaxation's first steps, and DFT finished it. No distortion of lower symmetry was looked for, except any that an order of spins or orbitals brings, so the crystal may be unstable against one.", "The values with spin–orbit coupling rest on a further run, with no atom moved. All the others leave it out.", "The hull is built from a list of measured and predicted phases of these elements, in the same method. Most of those were relaxed by a learned potential and then loosely by DFT, which in a few left the potential's cell as it was.", "In our tests the cohesive energies of 22 transition metals missed by 0.4 eV per atom on average, and a compound carries its elements' errors in proportion.", "The states at the Fermi level are averaged over about 0.1 eV.", "The formation energy is relative to fcc Ag, α-Ga and grey Sn.", "Our list of phases has no other structure of this formula, so none was compared.", "r²SCAN puts grey tin, the reference for Sn, about 0.1 eV per atom too far below white tin, the metal (against the real difference in Mehl et al., arXiv:2010.07168). So a metal's formation energy can be about 0.1 eV too high for each Sn atom, as our fit to measured intermetallics also finds, with a wide scatter. That changes its energy above the hull only where elemental Sn is a competing phase."], "structure": {"cell": {"a": 8.121, "c": 4.828}, "sites": [["Ag", "6h", 0.5469, 0.0938, 0.25], ["Ga", "6h", 0.8876, 0.7752, 0.25], ["Sn", "2c", "1/3", "2/3", 0.25]], "relaxed_in": "r²SCAN", "before_relaxation": {"source": "a calculated one from the Alexandria database", "space_group": "P6_3/mmc", "cell": {"a": 8.095, "c": 5.062}, "sites": [["Ag", "6h", 0.5454, 0.0908, 0.25], ["Ga", "6h", 0.888, 0.776, 0.25], ["Sn", "2c", "1/3", "2/3", 0.25]]}}, "values": {"formation_energy_eV_per_atom": 0.112, "energy_above_hull_meV_per_atom": 120, "cohesive_energy_eV_per_atom": 2.8, "band_gap_eV": 0.0, "states_at_fermi_level_per_eV_per_atom": 0.42, "unenhanced_sommerfeld_coefficient_mJ_per_K2_per_mol_of_atoms": 0.99, "density_g_per_cm3": 7.85, "volume_Å3_per_atom": 19.69, "magnetic_order": "none", "formation_energy_with_spin_orbit_eV_per_atom": 0.113, "band_gap_with_spin_orbit_eV": 0.0, "states_at_fermi_level_with_spin_orbit_per_eV_per_atom": 0.42, "dimensions_of_bonding": 3, "is_polar": false, "nearest_neighbours_Å": {"Ag–Ga": 2.69, "Ag–Sn": 2.94}, "neighbours": {"Ag": "2 Ga at 2.69 Å, 4 Ag (2 at 2.75 and 2 at 2.92 Å) and 3 Sn (2 at 2.94 and 1 at 3.00 Å)", "Ga": "2 Ag at 2.69 Å and 6 Ga (2 at 2.74 and 4 at 2.89 Å)", "Sn": "9 Ag (6 at 2.94 and 3 at 3.00 Å)"}, "shortest_distances_of_other_pairs_Å": {"Ga–Sn": 3.93}, "lowest_mixture_of_other_formulas": [{"formula": "Ag3Ga", "space_group": "R3", "share_of_atoms": 0.571, "formation_energy_eV_per_atom": -0.014, "structure_is_by_analogy": true}, {"formula": "Ga", "share_of_atoms": 0.286}, {"formula": "Sn", "share_of_atoms": 0.143}], "energy_above_that_mixture_meV_per_atom": 120}, "notes_on_the_results": {"notes": ["No lower state came from starting with parallel spins."]}, "run_times": {"relaxation_and_ground_state": ["The learned potential PET-MAD, first guess at the structure, which DFT may not use (14 atoms): 13 s on 4 vCPUs (Intel Xeon).", "r²SCAN single point, 5 runs (14 atoms): from 16 s (200 k-points, light settings) to 33 s (396 k-points) on 4 vCPUs (Intel Xeon), summing to 2.1 min.", "r²SCAN relaxation, 2 runs (14 atoms): 10 s (200 k-points, 6 steps) and 22 s (396 k-points, 5 steps) on 16 vCPUs (Intel Xeon).", "r²SCAN single point with band energies (14 atoms, 200 k-points, bands at 88 k-points): 16 s on 16 vCPUs (Intel Xeon).", "r²SCAN single point with density of states (14 atoms, 96 k-points, 768-point k-mesh for the density of states): 16 s on 16 vCPUs (Intel Xeon).", "r²SCAN+SOC single point with density of states (14 atoms, 96 k-points, 768-point k-mesh for the density of states): 45 s on 16 vCPUs (Intel Xeon).", "Together these used 38 vCPU-minutes."]}}